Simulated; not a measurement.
{"formula": "AgBiW2O8", "space_group": "I-4", "property": "surface energy and band edges", "of": {"face": "(1 1 4)", "terminations": ["O (out of 4 O), with AgWO at 1.70 Å, O at 1.88 Å, 3 O (out of 4 O) at 2.26 Å and 2 O at 2.68 Å beneath it as cut", "O (out of 4 O), with BiW at 1.66 Å, 2 O at 1.80 Å, 3 O (out of 4 O) at 2.24 Å and O at 2.59 Å beneath it as cut"]}, "method": {"name": "r²SCAN on a slab", "program": "dft"}, "notes": ["The cut isn't flat, but goes round some atoms.", "The cut breaks 8.5 Ag–O (2.52 to 2.55 Å) and 8.5 Bi–O (2.45 to 2.48 Å) bonds per nm², for the two new faces together.", "The slab's two sides differ, so its energy and stress are their means, and any pair of numbers is in the order of the terminations.", "The slab is bare and stoichiometric. A learned potential (PET-OMat) chose its cut.", "The values leave out spin–orbit coupling.", "The remaining notes are on the crystal's structure and ground state.", "r²SCAN puts Cu's and Ag's filled d levels too high, so such a compound's gap is typically 0.8 to 1.5 eV too narrow, and can close.", "With spin–orbit coupling a gap in r²SCAN is usually too narrow, so it needn't be nearer the real one than the gap without."], "caution": "Some of these results are doubtful; see the notes after them.", "structure": {"cell": {"a": 5.311, "c": 11.467}, "sites": [["Ag", "2a", 0, 0, 0], ["Bi", "2c", 0, 0.5, 0.25], ["W", "2b", 0, 0, 0.5], ["W", "2d", 0, 0.5, 0.75], ["O", "8g", 0.1457, 0.237, 0.4116], ["O", "8g", 0.1592, 0.7371, 0.8331]], "relaxed_in": "r²SCAN", "starting_structure": "a calculated one from the Open Quantum Materials Database", "slab": {"atoms": 96, "thickness_A": 18.2, "surface_cell": {"a": 7.51, "b": 10.17, "gamma": 68.3}}}, "values": {"mean_surface_energy_J_per_m2": null, "ionisation_energy_eV": null, "electron_affinity_eV": null}, "ground_state": {"method": "r²SCAN", "program": "dft", "energy_above_hull_meV_per_atom": 11, "magnetic_order": "none"}, "notes_on_the_results": {"notes": ["As cut, the slab has an electric field inside, from a polar cut or from charge that passes between its sides, and it wasn't relaxed. Another termination of this face needn't have one. Such a field tilts a slab's levels, and makes its energy depend on its thickness. So its figures are unreliable, and none is given as a value.", "The remaining notes are on the crystal's structure and ground state.", "The crystal lies 11 meV per atom above another structure of this formula, one from the Materials Project in space group C2/m."], "on_the_method": {"known_error": "None applies, since it gives no value."}}, "run_times": {"this_property": ["The learned potential PET-OMat, first guess at the structure, which DFT may not use (12 atoms): 11 s on 4 vCPUs (AMD EPYC).", "The learned potential PET-OMat, screening and relaxations of candidate slabs, 5 runs (at most 128 atoms): from 65 s (1 face) to 11 min (12 faces) on 16 vCPUs, summing to 21 min.", "r²SCAN single point, 20 runs: from 15 s (48 atoms, 4 k-points, cell with vacuum) to 11 min (96 atoms, 48 k-points, cell with vacuum) on 16 vCPUs, summing to 51 min.", "r²SCAN single point, 5 runs (12 atoms): from 12 s (63 k-points) to 20 s (80 k-points) on 4 vCPUs (Intel Xeon), summing to 83 s.", "r²SCAN relaxation in a fixed cell, 2 runs (9 k-points, cell with vacuum): 45 s (48 atoms, 8 steps) and 2.0 min (72 atoms, 9 steps) on 16 vCPUs (Intel Xeon).", "r²SCAN single point with band energies (72 atoms, 9 k-points, bands at 20 k-points, cell with vacuum): 2.2 min on 16 vCPUs (Intel Xeon).", "r²SCAN single point with band energies, 2 runs (12 atoms, bands at 1 k-point): 10 s (75 k-points) and 10 s (4×4×4 k-mesh) on 4 vCPUs (Intel Xeon).", "HSE06 single point with band energies (12 atoms, 75 k-points, bands at 5 k-points): 32 s on 16 vCPUs (Intel Xeon).", "HSE06 single point (48 atoms, 4 k-points, cell with vacuum): 1.8 min on 16 vCPUs (Intel Xeon).", "Together these used 21 vCPU-hours.", "These runs were for 7 cuts of its faces together."]}}